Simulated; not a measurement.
{"formula": "TmAgSi", "space_group": "P-62m", "property": "Seebeck coefficient against doping and temperature", "of": {"carriers": "electrons"}, "method": {"name": "Boltzmann equation at a constant relaxation time, on r²SCAN's bands with spin–orbit coupling", "program": "VASP 6.6.1 and BoltzTraP2 26.3.1", "known_error": "In our tests on six undoped semimetals at 300 K, it had the wrong sign in four, and missed the measured coefficients by 9 to 177 μV/K. In later tests with our DFT code on ScAs and WSi₂, whose bands overlap by over 1 eV, it had the right signs, and missed their small coefficients by up to 7 μV/K. Our only test on a doped crystal whose bands overlap by over 0.1 eV in r²SCAN was Cu₃SbSe₄, which is really a semiconductor, and there it missed measured coefficients by up to 340 μV/K."}, "notes": ["The bands are VASP's, with its own PAW files, since our DFT code can't give spin–orbit coupling with the PAW files that we made to hold 4f in the core. So their gap without the coupling can differ from the ground state's.", "BoltzTraP2 interpolated the bands from 524 k-points that symmetry leaves distinct, and misses further points near the edges by about 1 meV.", "Each mass is that of one parabolic band with as many electrons and the same conductivity or Seebeck coefficient. Those are of the electrons alone, and count the undoped crystal's own among them.", "The values without an axis are for grains of all orientations side by side.", "While one sign of carrier conducts, the coefficient depends on how the relaxation time changes with energy, and not on its length. The second set of values has scattering in proportion to the density of states, which in doped crystals missed measurements by more, nearly always falling short, and sometimes had the wrong sign. Among undoped semimetals it had the measured sign in CoSi, NbP, NbAs, TaAs and ScAs, but on r²SCAN's bands not in Fe₂VAl.", "Doping only moves the Fermi level in the static crystal's bands, which is crude at 10²¹ per cm³. Phonon drag and polarons are left out, and whether the crystal can be so doped or so heated isn't calculated.", "The remaining notes are on the crystal's structure and ground state.", "Tm is calculated as trivalent, with its 4f electrons held in the core, so their moment and levels are left out. Its PAW file is pslibrary's, regenerated with an added f projector that was set by agreement with VASP."], "caution": "Some of these results are doubtful; see the notes after them.", "values": {"net_doping_per_cm3": [1e+18, 1e+19, 1e+20, 1e+21], "seebeck_coefficient_microvolt_per_K": {"300 K": [-15, -15, -17, -11], "600 K": [-15, -15, -18, -27], "900 K": [-7, -7, -12, -34]}, "seebeck_coefficient_with_scattering_by_density_of_states_microvolt_per_K": {"300 K": [-24, -24, -26, -12], "600 K": [-33, -33, -35, -25], "900 K": [-31, -31, -33, -29]}, "seebeck_coefficient_by_axis_microvolt_per_K": {"a": {"300 K": [-6, -6, -8, -5], "600 K": [1, 0, -3, -25], "900 K": [13, 12, 7, -33]}, "c": {"300 K": [-21, -22, -23, -15], "600 K": [-25, -25, -28, -28], "900 K": [-20, -20, -24, -34]}}, "conductivity_over_relaxation_time_1e18_per_ohm_m_s": {"300 K": [42, 42, 44, 61], "600 K": [46, 46, 47, 62], "900 K": [51, 51, 52, 63]}, "conductivity_over_relaxation_time_by_axis_1e18_per_ohm_m_s": {"a": {"300 K": [26, 26, 26, 32], "600 K": [28, 28, 28, 33], "900 K": [31, 31, 31, 35]}, "c": {"300 K": [75, 76, 79, 120], "600 K": [82, 82, 85, 120], "900 K": [91, 91, 93, 120]}}, "undoped_seebeck_coefficient_microvolt_per_K": {"300 K": -15, "600 K": -15, "900 K": -7}, "undoped_seebeck_coefficient_with_scattering_by_density_of_states_microvolt_per_K": {"300 K": -24, "600 K": -32, "900 K": -31}, "undoped_seebeck_coefficient_by_axis_microvolt_per_K": {"a": {"300 K": -6, "600 K": 1, "900 K": 13}, "c": {"300 K": -21, "600 K": -25, "900 K": -20}}, "undoped_conductivity_over_relaxation_time_1e18_per_ohm_m_s": {"300 K": 42, "600 K": 46, "900 K": 51}, "undoped_conductivity_over_relaxation_time_by_axis_1e18_per_ohm_m_s": {"a": {"300 K": 26, "600 K": 28, "900 K": 31}, "c": {"300 K": 75, "600 K": 82, "900 K": 91}}, "undoped_carriers_of_each_sign_per_cm3": {"300 K": 3e+20, "600 K": 3.6e+20, "900 K": 4.5e+20}, "fermi_level_above_the_conduction_band_bottom_eV": {"300 K": [0.15, 0.15, 0.16, 0.31], "600 K": [0.15, 0.15, 0.17, 0.31], "900 K": [0.16, 0.16, 0.17, 0.31]}, "conductivity_mass_in_electron_masses": {"300 K": [0.3, 0.3, 0.32, 0.48], "600 K": [0.35, 0.35, 0.36, 0.5], "900 K": [0.41, 0.41, 0.42, 0.54]}, "seebeck_mass_in_electron_masses": {"300 K": [0.89, 0.89, 0.89, 0.52], "600 K": [0.85, 0.85, 0.84, 0.68], "900 K": [0.82, 0.82, 0.81, 0.72]}, "highest_power_factor_over_relaxation_time_1e10_W_per_m_K2_s": {"300 K": 1.7, "600 K": 4.4, "900 K": 7.1}, "doping_at_that_power_factor_per_cm3": {"300 K": 4e+20, "600 K": 1e+21, "900 K": 1e+21}, "seebeck_coefficient_at_that_power_factor_microvolt_per_K": {"300 K": -19, "600 K": -27, "900 K": -34}, "overlap_of_these_bands_eV": 0.32}, "structure": {"cell": {"a": 6.951, "c": 4.129}, "sites": [["Tm", "3f", 0.4182, 0, 0], ["Ag", "3g", 0.7485, 0, 0.5], ["Si", "1a", 0, 0, 0], ["Si", "2d", "1/3", "2/3", 0.5]], "relaxed_in": "r²SCAN", "starting_structure": "a calculated one from the Materials Project"}, "ground_state": {"method": "r²SCAN", "program": "our DFT code", "energy_above_hull_meV_per_atom": 0, "magnetic_order_without_4f_moments": "none"}, "notes_on_the_results": {"notes": ["The undoped crystal's own electrons and holes change the coefficient by 10 μV/K or more up to 10²⁰ per cm³ at 300 K, up to 10²¹ at 600 K and up to 10²¹ at 900 K, and the second set's often at heavier doping and lower temperature too. Those values hang on the overlap, and on giving electrons and holes the same relaxation time. r²SCAN can close a real gap. In our DFT code and without spin–orbit coupling, HSE06 gives these bands no gap.", "The bands have an overlap of 0.32 eV, against an overlap of 0.31 eV without spin–orbit coupling. A narrow gap or an overlap can change much with the method, and these results with it. The 4f electrons of Tm are held in the core. That leaves out their moments, which would scatter the carriers, and their levels, which may lie in the gap and trap them.", "Within 0.3 eV of their bottom, the conduction bands have minima at a point near k = (0.2, 0.2, 0) (6 valleys). Here k is in the reciprocal axes of the conventional cell. Valleys with a barrier of under 15 meV between them count as one.", "If the real crystal has a gap, even HSE06 may leave it too narrow or closed, since the structure was relaxed without one, which can move the bonds that set it.", "The undoped values hang on the overlap, and the coefficient above all on the assumption that electrons and holes have the same relaxation time.", "The highest power factor is sought among the dopings of 10¹⁷ to 10²¹ per cm³ that give the coefficient the carriers' own sign, and leave the Fermi level within 0.5 eV of the overlap. At 600 and 900 K it is still rising at one of those limits. At 300, 600 and 900 K its coefficient is under 100 μV/K in size, so the carriers' own conduction of heat would leave a poor thermoelectric.", "The remaining notes are on the crystal's structure and ground state.", "Learned potentials relaxed some other structures of this formula and put them higher, and DFT didn't calculate them, so one may still be lower."]}, "run_times": {"this_property": ["VASP, r²SCAN single point, 2 runs (9 atoms): 57 s (45 k-points, light settings) and 3.8 min (360 k-points) on 4 vCPUs (AMD EPYC).", "VASP, r²SCAN single point with band energies (9 atoms, 360 k-points, bands at 333 k-points): 7.4 min on 16 vCPUs (AMD EPYC).", "VASP, r²SCAN+SOC single point with band energies, 4 runs (9 atoms, 360 k-points): from 21 min (bands at 30 k-points) to 55 min (bands at 249 k-points) on 16 vCPUs, summing to 2.6 h.", "BoltzTraP2, band interpolation and Boltzmann transport (9 atoms, 22 bands, 524 irreducible k-points): 23 s on 4 vCPUs (AMD EPYC).", "BoltzTraP2, band interpolation and search for valleys (9 atoms, 22 bands, 524 irreducible k-points): 18 s on 4 vCPUs (AMD EPYC).", "Together these used 43 vCPU-hours."]}}